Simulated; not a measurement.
{"material": "amorphous SiO₂/largely crystalline HfO₂ with an oxide layer of 50% In and 50% Li, at 3.6×10¹⁴ cations/cm²", "family": "thinner and thicker dipole layers between amorphous silica and largely crystalline hafnia", "design": {"dopant": "Li", "codopant": "In", "share": 50, "cations": 4}, "added_cations_1e14_per_cm2": {"In": 1.81, "Li": 1.81}, "method": "Learned potentials made this structure. NEP89 quenched the two films, and PET-MAD relaxed them, and then, with every mass set to 25 u, melted the middle of the stack at 5000 K, held it at 3200 K for 4.5 ps, cooled it to 1400 K in 9 ps and then to 100 K, and relaxed it. r²SCAN at 500 eV (PAW, Γ point, dipole correction) then relaxed it for up to 12 steps, towards 0.12 eV/Å. Atoms tagged 0 stayed where the potentials put them, and those tagged 2 moved as one body. The undoped stacks' and crystalline oxides' values were calculated beforehand in the DFT code, with the same PAW files. A threshold shift is the vacuum step of a blank, which is the same stack with a layer of HfO₂, less this stack's. The blank's layer has as many cations as this one. What HSE06 adds to the blank is taken from a blank with eight. No cell was tested for whether bonds still join the silica to the hafnia.", "check_against_measurements": "At this dose the method failed its check. With La, Al and Y, mean shifts from the blank were 0.165 V off, where predicting no shift gives 0.166, though the three came out in the measured order. From the stack with no layer, which wasn't the check's zero, they were 0.05 V off. The measured values were interpolated or scaled from other doses, and the other elements and quantities are unchecked at this one. No measured shift was compared for In. No measured shift was compared for Li.", "limits": "There is no silicon channel, gate metal or fixed charge, and the layer was put at the interface by hand. The potentials have no explicit long-range electrostatics. PET-MAD's energies favour large dipoles more than r²SCAN's do, so it probably exaggerates differences between layers. The slab's free faces can set its gap. The melt's height is fixed by an assumed volume for each oxide, which the added thickness mostly repeats.", "note": "This is one small glass. Its step scatters from glass to glass by 0.6 to 1.2 V, depending on the layer, so only the mean of many is a prediction. A state's shares are as the DFT code divides it among the atoms, and another division would give other shares.", "zero_of_the_shifts": "The blank only adds HfO₂ to HfO₂, which should shift nothing, yet its vacuum step lies 0.21 ± 0.05 V from that of the stack with no layer, for an unknown cause. So the zero of these shifts is unsure by about that much, and those from the blank were mostly more negative than the measured ones.", "threshold_shift_of_all_cells_V": {"mean": -0.477, "standard_error": 0.083, "cells": 128, "mean_from_the_stack_with_no_layer": -0.264}, "r2SCAN": {"vacuum_step_hafnia_less_silica_eV": -1.118, "slab_gap_eV": 3.765, "highest_filled_state_shares": {"O": 0.95, "Si": 0.0, "Hf": 0.04, "Li": 0.0, "In": 0.0}, "lowest_empty_state_shares": {"O": 0.5, "Si": 0.02, "Hf": 0.13, "Li": 0.04, "In": 0.31}, "threshold_shift_V": -0.054, "largest_force_left_eV_per_angstrom": 0.104, "dopants": {"In": {"effective_coordination_number": 4.27, "oxygen_bond_angstrom": 2.088, "share_of_its_oxygens_on_Si": 0.43, "share_of_its_oxygens_on_Hf": 0.57}, "Li": {"effective_coordination_number": 3.2, "oxygen_bond_angstrom": 1.968, "share_of_its_oxygens_on_Si": 0.29, "share_of_its_oxygens_on_Hf": 0.71}}, "Si_O_Si_bridges": 45, "oxygens_on_one_Si": 6, "O_O_bonds": 0}, "structure_from_the_learned_potentials": {"cell_angstrom": [10.5, 10.5, 28.0], "elements": "O Si O Si O O O Si O O Si Si O O Si Si O Si O Si O O O O O O Si O O Si Si O Si O O O O O O O O O Si O Si Si Si Si O O O O O O O O Si Si O O O O Si Si O O Si O O O O Si O O Hf O Hf O O O O O O O Hf Hf O Hf O O O O O O O O O O O Hf O Hf O O O Hf Hf O Hf O Hf O O O O Hf O O O O O Hf Hf Hf O Hf O Hf O O O O O Hf Hf O Hf Hf Hf O Hf O Hf O Li O O In O In Li O", "tags": "10011010111001110001011000111001110010000001100101111000100010110011111012112111111111122212211122222221211122212221212122211111222121122221112211111111", "positions_angstrom": [[5.838, 1.251, 12.991], [8.084, 5.656, 6.864], [2.458, 1.23, 8.06], [0.612, 1.704, 12.368], [4.257, 6.18, 10.182], [4.621, 7.228, 5.769], [2.521, 3.004, 10.094], [8.967, 0.831, 7.448], [3.766, 7.249, 12.5], [5.637, 8.228, 10.723], [2.995, 3.369, 11.591], [7.81, 8.662, 7.065], [7.625, 8.585, 8.698], [8.273, 6.721, 10.697], [2.335, 6.403, 12.275], [6.557, 9.186, 9.805], [8.011, 5.58, 8.492], [2.859, 3.557, 6.031], [8.404, 7.239, 6.537], [7.715, 6.536, 12.193], [5.014, 1.647, 7.506], [8.608, 0.016, 13.198], [9.918, 2.825, 12.472], [6.356, 9.006, 6.433], [0.539, 3.223, 8.228], [4.599, 8.04, 8.232], [5.941, 2.311, 11.737], [9.273, 4.348, 10.474], [6.135, 6.106, 12.174], [5.016, 5.669, 6.183], [3.93, 6.607, 8.658], [7.321, 10.064, 10.928], [1.224, 7.388, 9.498], [2.635, 4.886, 11.909], [9.648, 1.973, 6.499], [4.716, 5.544, 7.761], [0.621, 0.824, 10.986], [10.43, 6.488, 9.216], [6.643, 5.344, 6.099], [5.637, 10.237, 9.022], [2.336, 6.854, 8.416], [2.965, 3.714, 7.642], [6.07, 1.26, 8.653], [7.32, 3.145, 11.954], [4.98, 6.946, 11.416], [10.417, 3.417, 6.71], [4.815, 8.59, 6.703], [8.352, 9.468, 12.029], [9.85, 0.458, 8.742], [9.663, 9.24, 11.059], [7.775, 8.072, 12.672], [2.054, 2.449, 12.533], [1.637, 7.162, 11.04], [3.967, 4.629, 5.436], [7.546, 1.38, 8.006], [0.984, 8.976, 9.308], [5.093, 0.968, 14.468], [3.644, 0.997, 6.918], [3.87, 9.921, 6.488], [9.304, 4.615, 6.479], [4.564, 3.182, 11.861], [1.226, 3.705, 5.727], [9.062, 5.762, 9.691], [8.769, 3.855, 11.951], [8.76, 9.914, 6.66], [3.258, 1.998, 5.671], [0.018, 10.135, 9.997], [3.639, 0.306, 14.025], [5.966, 1.98, 10.119], [8.559, 5.265, 12.831], [0.649, 0.8, 13.735], [2.073, 2.758, 8.594], [6.777, 4.911, 16.693], [3.249, 9.132, 20.742], [8.423, 3.752, 17.256], [1.502, 5.282, 18.707], [1.497, 8.018, 21.028], [1.561, 7.769, 18.919], [1.542, 8.716, 15.158], [2.573, 2.254, 16.699], [1.496, 2.566, 18.898], [8.598, 5.239, 18.515], [4.826, 2.529, 18.646], [3.279, 4.774, 16.845], [3.185, 1.178, 18.391], [3.389, 6.305, 18.429], [6.686, 7.912, 16.952], [10.248, 0.105, 22.131], [8.496, 4.202, 22.557], [4.995, 4.202, 22.564], [3.354, 7.723, 16.944], [8.499, 1.396, 22.506], [1.499, 9.456, 22.554], [5.002, 7.748, 18.902], [6.922, 2.406, 16.997], [8.516, 0.065, 18.1], [10.246, 9.132, 20.741], [8.496, 9.454, 22.557], [4.997, 6.645, 22.507], [3.248, 5.352, 22.133], [10.244, 1.355, 20.546], [3.249, 0.101, 22.133], [1.494, 6.646, 22.5], [8.536, 2.528, 18.929], [1.493, 1.398, 22.503], [10.253, 1.165, 18.31], [10.26, 6.513, 18.469], [0.299, 0.144, 16.45], [6.747, 0.103, 22.133], [3.25, 3.882, 20.742], [8.495, 2.766, 21.031], [1.465, 6.413, 13.603], [6.743, 3.883, 20.743], [3.249, 1.355, 20.551], [4.998, 9.453, 22.56], [1.454, 3.912, 17.268], [6.742, 6.606, 20.551], [0.066, 5.354, 16.497], [6.745, 9.134, 20.741], [1.436, 0.019, 18.7], [10.247, 6.604, 20.546], [8.496, 8.018, 21.03], [6.746, 5.351, 22.135], [1.623, 9.01, 17.278], [5.102, 5.229, 18.525], [0.389, 7.008, 15.154], [10.183, 2.743, 16.923], [5.026, 9.028, 17.016], [1.5, 4.204, 22.556], [3.248, 6.605, 20.549], [5.0, 1.396, 22.509], [5.201, 10.47, 18.41], [8.498, 6.643, 22.501], [5.116, 3.686, 16.914], [6.764, 6.481, 18.356], [10.248, 3.88, 20.741], [4.997, 8.015, 21.032], [1.499, 2.766, 21.029], [10.248, 5.352, 22.13], [8.512, 7.674, 18.96], [6.869, 1.098, 18.48], [10.366, 7.924, 17.038], [4.996, 2.765, 21.033], [6.746, 1.357, 20.549], [3.136, 8.914, 13.898], [3.212, 10.281, 16.861], [5.689, 10.286, 15.476], [2.111, 0.882, 15.222], [4.92, 2.394, 15.292], [9.839, 9.932, 14.694], [8.466, 8.748, 17.449], [9.38, 7.943, 14.568]]}, "structure_after_r2SCAN": {"cell_angstrom": [10.5, 10.5, 28.0], "elements": "O Si O Si O O O Si O O Si Si O O Si Si O Si O Si O O O O O O Si O O Si Si O Si O O O O O O O O O Si O Si Si Si Si O O O O O O O O Si Si O O O O Si Si O O Si O O O O Si O O Hf O Hf O O O O O O O Hf Hf O Hf O O O O O O O O O O O Hf O Hf O O O Hf Hf O Hf O Hf O O O O Hf O O O O O Hf Hf Hf O Hf O Hf O O O O O Hf Hf O Hf Hf Hf O Hf O Hf O Li O O In O In Li O", "tags": "10011010111001110001011000111001110010000001100101111000100010110011111012112111111111122212211122222221211122212221212122211111222121122221112211111111", "positions_angstrom": [[6.07, 1.264, 12.842], [8.084, 5.656, 6.864], [2.458, 1.23, 8.06], [0.692, 1.755, 12.286], [4.335, 6.201, 10.164], [4.621, 7.228, 5.769], [2.585, 2.963, 10.074], [8.967, 0.831, 7.448], [3.814, 7.27, 12.464], [5.678, 8.268, 10.741], [3.09, 3.38, 11.542], [7.81, 8.662, 7.065], [7.625, 8.585, 8.698], [8.284, 6.742, 10.696], [2.415, 6.39, 12.2], [6.592, 9.214, 9.813], [8.011, 5.58, 8.492], [2.859, 3.557, 6.031], [8.404, 7.239, 6.537], [7.766, 6.575, 12.208], [5.014, 1.647, 7.506], [8.675, 0.067, 13.207], [9.985, 2.858, 12.435], [6.356, 9.006, 6.433], [0.539, 3.223, 8.228], [4.599, 8.04, 8.232], [6.046, 2.372, 11.664], [9.356, 4.388, 10.454], [6.186, 6.138, 12.19], [5.016, 5.669, 6.183], [3.93, 6.607, 8.658], [7.39, 10.086, 10.913], [1.222, 7.394, 9.487], [2.763, 4.911, 11.756], [9.648, 1.973, 6.499], [4.716, 5.544, 7.761], [0.692, 0.89, 10.897], [10.43, 6.488, 9.216], [6.643, 5.344, 6.099], [5.637, 10.237, 9.022], [2.336, 6.854, 8.416], [2.965, 3.714, 7.642], [6.07, 1.26, 8.653], [7.388, 3.254, 11.869], [5.043, 6.966, 11.401], [10.417, 3.417, 6.71], [4.815, 8.59, 6.703], [8.404, 9.511, 12.049], [9.85, 0.458, 8.742], [9.733, 9.292, 11.098], [7.815, 8.112, 12.68], [2.12, 2.522, 12.511], [1.671, 7.181, 11.019], [3.967, 4.629, 5.436], [7.546, 1.38, 8.006], [0.984, 8.976, 9.308], [5.372, 1.01, 14.326], [3.644, 0.997, 6.918], [3.87, 9.921, 6.488], [9.304, 4.615, 6.479], [4.644, 3.183, 11.853], [1.226, 3.705, 5.727], [9.062, 5.785, 9.684], [8.85, 3.908, 11.922], [8.76, 9.914, 6.66], [3.258, 1.998, 5.671], [0.049, 10.159, 9.986], [3.913, 0.357, 13.871], [6.014, 2.037, 10.068], [8.636, 5.304, 12.823], [0.802, 0.799, 13.596], [2.073, 2.758, 8.594], [7.224, 5.067, 16.463], [3.685, 9.246, 20.498], [8.895, 3.92, 17.006], [1.899, 5.388, 18.441], [1.933, 8.132, 20.783], [1.994, 7.86, 18.682], [1.855, 8.704, 14.946], [2.908, 2.31, 16.452], [1.933, 2.688, 18.663], [8.975, 5.327, 18.362], [5.263, 2.64, 18.389], [3.686, 4.839, 16.623], [3.604, 1.268, 18.136], [3.789, 6.393, 18.187], [7.106, 8.029, 16.726], [10.684, 0.219, 21.886], [8.932, 4.317, 22.312], [5.431, 4.316, 22.32], [3.762, 7.795, 16.7], [8.935, 1.511, 22.261], [1.935, 9.571, 22.31], [5.411, 7.852, 18.66], [7.376, 2.566, 16.729], [8.9, 0.188, 17.842], [10.682, 9.247, 20.497], [8.932, 9.569, 22.312], [5.433, 6.759, 22.262], [3.684, 5.466, 21.888], [10.68, 1.469, 20.302], [3.685, 0.216, 21.889], [1.93, 6.76, 22.255], [8.97, 2.646, 18.679], [1.929, 1.512, 22.259], [10.654, 1.258, 18.089], [10.636, 6.584, 18.27], [0.659, 0.183, 16.252], [7.183, 0.217, 21.888], [3.686, 3.997, 20.497], [8.931, 2.881, 20.786], [1.551, 6.266, 13.51], [7.179, 3.998, 20.499], [3.685, 1.47, 20.306], [5.434, 9.568, 22.316], [1.855, 3.985, 17.035], [7.178, 6.72, 20.306], [0.278, 5.381, 16.336], [7.181, 9.248, 20.496], [1.856, 0.127, 18.46], [10.683, 6.719, 20.302], [8.932, 8.132, 20.786], [7.182, 5.466, 21.89], [2.03, 9.08, 17.051], [5.521, 5.334, 18.278], [0.606, 7.084, 15.02], [10.607, 2.796, 16.687], [5.422, 9.109, 16.805], [1.936, 4.318, 22.312], [3.684, 6.72, 20.305], [5.436, 1.51, 22.264], [5.626, 10.598, 18.157], [8.934, 6.758, 22.256], [5.569, 3.813, 16.686], [7.178, 6.586, 18.117], [10.684, 3.995, 20.497], [5.433, 8.13, 20.787], [1.935, 2.881, 20.785], [10.684, 5.466, 21.885], [8.922, 7.782, 18.729], [7.276, 1.259, 18.219], [10.738, 8.009, 16.867], [5.432, 2.88, 20.789], [7.182, 1.472, 20.304], [3.386, 8.954, 13.723], [3.603, 10.352, 16.638], [6.04, 10.336, 15.263], [2.361, 0.961, 15.001], [5.262, 2.439, 15.138], [10.011, 10.003, 14.616], [8.816, 8.864, 17.267], [9.611, 8.013, 14.402]]}, "run_times": ["melt and quench of 2 cells with the learned potential PET-MAD, 64 runs (152 atoms): 3,425 to 6,943 s each on 4 vCPUs (AMD EPYC, Intel Xeon).", "r²SCAN relaxation, 128 runs (152 atoms): 103 to 882 s each on 16 vCPUs (AMD EPYC, Intel Xeon).", "HSE06 single point, 4 runs (152 atoms): 341 to 690 s each on 16 vCPUs (AMD EPYC, Intel Xeon)."]}